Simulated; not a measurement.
{"formula": "Bi4Se3S3", "space_group": "Pmc2_1", "property": "point defect", "of": {"defect": "Sn on Bi's site", "site": ["Bi", "2a", 0, 0.0877, 0]}, "method": {"name": "r²SCAN+rVV10 supercell at one k-point, searched from several starting structures in PBEsol, corrected for its size, and set against HSE06's band edges", "program": "VASP 6.6.1, with our DFT code for the band edges and the permittivity, and pydefect 0.10.1 for the correction", "known_error": "Twenty donors' levels were 0.15 eV from measured ones on average, but the seven deeper than 0.1 eV were 0.4 off and the worst 1.4; formation energies were 0.5 eV off for Schottky and Frenkel pairs, nearly all in halides, and a like calculation of neutral oxygen vacancies was 0.8 eV off."}, "notes": ["Only the nearest neighbours are listed, so longer bonds may be left out.", "The remaining notes are on the crystal's structure and ground state.", "Without spin–orbit coupling, the gap in r²SCAN+rVV10 of a compound of Pb, Bi or Po can be far wider than the real one, as it is in PbTe and Bi₂Te₃.", "With spin–orbit coupling a gap in r²SCAN+rVV10 is usually too narrow, so it needn't be nearer the real one than the gap without."], "caution": "Some of these results are doubtful; see the notes after them.", "values": {"host_band_gap_eV": 1.68, "stable_charges": [1, -1], "further_charges_may_be_stable": true, "transition_levels": [{"charges": "+1/-1", "above_valence_band_eV": 0.68, "below_conduction_band_eV": 1.0}], "formation_energy_with_fermi_level_at_valence_band_top_eV": {"+1": 0.01, "0": 0.71, "-1": 1.38}, "formation_energy_with_fermi_level_in_mid_gap_eV": 0.54, "growth_for_these_energies": {"favours_the_defect": "most", "chemical_potentials_from_elements_at_0_K_eV": {"Sn": -0.52, "Bi": -0.35}, "in_equilibrium_with": ["the phases into which the crystal would decompose, in its place", "solid Bi₂S₃ from the Materials Project", "solid Sn₂S₃ from the Materials Project"]}, "capture_of_a_carrier": {"charge_before": 0, "captures": "electron", "zero_phonon_line_eV": 1.01, "relaxation_energy_eV": 0.29, "mean_phonon_energy_meV": 24, "huang_rhys_factor": 11.9, "classical_barrier_to_nonradiative_capture_eV": 0.45, "emission_peak_if_radiative_eV": 0.72, "emission_width_at_300_K_eV": 0.3}}, "structure": {"cell": {"a": 4.062, "b": 11.312, "c": 11.572}, "sites": [["Bi", "2a", 0, 0.0877, 0], ["Bi", "2a", 0, 0.2911, 0.3265], ["Bi", "2b", 0.5, 0.2114, 0.6505], ["Bi", "2b", 0.5, 0.4215, 0.9702], ["Se", "2a", 0, 0.0469, 0.7099], ["Se", "2a", 0, 0.3846, 0.5433], ["Se", "2b", 0.5, 0.1177, 0.4337], ["S", "2a", 0, 0.3075, 0.8651], ["S", "2b", 0.5, 0.1991, 0.1063], ["S", "2b", 0.5, 0.4456, 0.2738]], "relaxed_in": "r²SCAN+rVV10", "starting_structure": "a calculated one from the Materials Project"}, "ground_state": {"method": "r²SCAN+rVV10", "program": "our DFT code", "energy_above_hull_meV_per_atom": 11, "magnetic_order": "none"}, "notes_on_the_results": {"notes": ["Charges from +1 to −1 were calculated, in a supercell of 60 atoms whose images lie 11.3 Å apart. There, at one mean-value k-point, away from Γ, VASP relaxed eleven defect structures with PBEsol, and then, with r²SCAN+rVV10, the best at each charge that the defect held. A relaxation stops, often at its first step in the second functional, once it is predicted to gain under 4 meV more in the first or 8 meV in the second, and that gain is counted. One that runs out of steps may have up to 50 meV left. The size correction (after Kumagai and Oba) uses a static permittivity of 20 to 107 by axis. Of three sites it is on the one that is lowest at a charge of −1, by 0.04 and 0.08 eV in PBEsol. Its other charges were started only there, and on another site its levels may differ. Of the four sites that Bi has, only three were calculated.", "Aligned by the mean electrostatic potential, HSE06's valence-band top lies 0.23 eV below r²SCAN+rVV10's, and its conduction-band bottom 0.08 eV above r²SCAN+rVV10's, whose gap is 1.38 eV with the supercell's settings. These values leave out spin–orbit coupling, which narrows the ground state's gap by 0.51 eV. Unless it is said below, a deep level stays put while those edges move, so its depth changes by that edge's shift.", "The level (+1/−1) takes more than one electron at once, but there the charge 0 lies 0.01 eV higher, so near that a negative U isn't shown.", "At a charge of −1, it has 3 S at 2.70 to 2.93 Å and 4 Se at 2.90 to 3.47 Å, where Bi had 3 S at 2.69 to 2.94 Å and 4 Se at 2.87 to 3.39 Å. At a charge of +1, it has 3 S at 2.52 to 2.78 Å and 3 Se at 2.69 to 2.99 Å, where Bi had 3 S at 2.69 to 2.94 Å and 4 Se at 2.87 to 3.39 Å (of which 1 Se is now 3.67 Å away).", "These energies put the crystal 11 meV per atom above its competing phases of other formulas, which is within the functional's error, so it is taken as level with them, which narrows the chemical potentials' range or fixes them.", "At a charge of 0 the defect can capture an electron from the conduction-band bottom, which frees 1.01 eV. The atoms then move, by 2.6 amu^½ Å in mass-weighted distance, and give 0.29 eV to phonons, so the emission peaks at 0.72 eV. Of that relaxation, 0.10 eV is the correction for the cell's size, mostly for the ions' polarisation beyond it. The motion and its forces are only those within the cell. By the forces that set off that motion, the phonons' mean energy is 24 meV, and so the Huang–Rhys factor is 12. That makes the band 0.20 eV wide at half its height in the cold, and 0.30 eV at 300 K. The two states' parabolas cross 0.45 eV up, which is the classical barrier to capture without light. Any error in HSE06's gap passes into these energies. This capture is at the level (0/−1), 0.67 eV above the valence-band top and 1.01 eV below the conduction-band bottom. That isn't among the levels above, since the state at a charge of 0 misses being stable by 0.01 eV where it comes nearest. In that state, with one unpaired electron and 30% of the atoms' spin on one Sn, it has 3 S at 2.58 to 2.86 Å and 4 Se at 2.80 to 3.53 Å, where Bi had 3 S at 2.69 to 2.94 Å and 4 Se at 2.87 to 3.39 Å. Stiff modes rule the phonons' mean energy, so the Huang–Rhys factor is a lower bound. In our tests in GaN, this method's emission peaks were 0.15 to 0.9 eV too low.", "With the Fermi level less than 0.30 eV below the conduction-band bottom its energy is below zero, so it would form until it had pushed the Fermi level back."]}, "run_times": {"this_property": ["Our DFT code, r²SCAN single point, 2 runs (20 atoms): 25 s (20 k-points) and 49 s (84 k-points) on 4 vCPUs (AMD EPYC).", "Our DFT code, r²SCAN single point with band energies, 2 runs (20 atoms, 20 k-points): 19 s (bands at 18 k-points) and 28 s (bands at 59 k-points) on 16 vCPUs (AMD EPYC).", "Our DFT code, r²SCAN single point with band energies, 2 runs (20 atoms): 31 s (20 k-points, bands at 7 k-points) and 41 s (63 k-points, bands at 4 k-points) on 4 vCPUs (AMD EPYC).", "Our DFT code, HSE06 single point with band energies (20 atoms, 32 k-points, bands at 3 k-points): 3.5 min on 32 vCPUs (AMD EPYC).", "Our DFT code, r²SCAN DFPT Γ-point phonons, permittivity and Born charges with their ground state (20 atoms, 40 k-points, further k-points of its own for the field's response): 5.7 min on 16 vCPUs (AMD EPYC).", "pydefect, finite-size charge corrections, 15 runs: 2 to 4 s each on 4 vCPUs (Intel Xeon), summing to 47 s.", "Its runs, timed or not, include those on the perfect crystal, and any on an element, but not those behind its hull of competing phases."]}}